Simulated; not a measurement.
{"series": "Capture at the (-2/-3) level of Ge_Al in α-Al₂O₃, alone and with a neighbouring defect", "what_changes": "the neighbour", "about": "These values are gathered from the members' own records, and the series may have further members that aren't given here. A pair of members is compared in the methods that have both. The methods disagree on it if two put it in opposite orders, each by more than any stated margin, and it's otherwise too close to tell if one is within that margin. Signs are counted likewise. A percentage is null where the mean size is within the margin. Agreement between methods doesn't show that they're right.", "quantities": [{"quantity": "the level above the valence band, in eV", "methods_and_checks": ["DFT, in supercells of 120 to 224 sites, with the screened hybrid HSE06, r²SCAN with 1/ε∞ of exact exchange (DD-r²SCAN), the middle-range hybrid HISS and plain r²SCAN. Each has its own band edges and its own curves, along the line between the two charges' minima. A small v is a vacancy. HSE06's levels passed their lab check, missing 55 measured ones, mostly in Si, Ge and GaN, by 0.13 eV on average (10% of the gap), while HISS's and r²SCAN's failed it. HSE06's differences within a host missed by 0.14 eV, nearly their own mean size, its only three in oxides were about 0.4 eV too shallow, and no gate oxide or silicon nitride was checked."], "members": [{"member": "Ge_Al", "note": "-2 is never the stable charge.", "HSE06": 7.75, "DD-r²SCAN": 8.88, "HISS": 8.42, "r²SCAN": 7.04}, {"member": "Ge_Al–v_O", "note": "Its own record has further notes. The search for starts, in HSE06 or r²SCAN, met a state well under its own lowest Ge_Al–v_O(-3), at this charge or another, in which the host had rearranged further or another defect had formed. That state wasn't taken as a start.", "HSE06": 7.0, "DD-r²SCAN": 8.22, "HISS": 7.75, "r²SCAN": 6.29}, {"member": "C_Al–Ge_Al", "note": "Its own record has further notes. The search for starts, in HSE06 or r²SCAN, met a state well under its own lowest C_Al–Ge_Al(-3), at this charge or another, in which the host had rearranged further or another defect had formed. That state wasn't taken as a start."}, {"member": "Ge_Al–O_i", "note": "-2 is never the stable charge.", "HSE06": 5.99, "DD-r²SCAN": 7.2, "r²SCAN": 5.27}, {"member": "F_O–Ge_Al", "note": "-2 is never the stable charge. Its own record has further notes. In F_O–Ge_Al(-2), F has left its site. In F_O–Ge_Al(-3), F has left its site. In F_O–Ge_Al(-3), Ge has left its site.", "HSE06": 7.31, "DD-r²SCAN": 8.24, "HISS": 7.94, "r²SCAN": 6.46}, {"member": "Ge_Al–Mg_Al", "note": "Its own record has further notes. It's outside the gap in r²SCAN.", "HSE06": 8.05, "DD-r²SCAN": 9.02, "HISS": 8.69, "r²SCAN": 7.22}, {"member": "Ca_Al–Ge_Al", "note": "Its own record has further notes. It's outside the gap in r²SCAN.", "HSE06": 8.0, "DD-r²SCAN": 8.97, "HISS": 8.64, "r²SCAN": 7.16}, {"member": "Ge_Al–Ge_Al", "note": "-3 is never the stable charge. Its own record has further notes.", "HSE06": 7.96, "DD-r²SCAN": 8.93, "HISS": 8.61, "r²SCAN": 7.13}, {"member": "Ge_Al–Y_Al", "note": "-2 is never the stable charge. Its own record has further notes.", "HSE06": 7.33, "DD-r²SCAN": 8.44, "HISS": 7.99, "r²SCAN": 6.62}, {"member": "Ge_Al–La_Al", "note": "-2 is never the stable charge.", "HSE06": 7.32, "DD-r²SCAN": 8.43, "HISS": 7.98, "r²SCAN": 6.59}]}, {"quantity": "the mean of the two charges' relaxation energies, in eV", "methods_and_checks": ["DFT, in supercells of 120 to 224 sites, with the screened hybrid HSE06, r²SCAN with 1/ε∞ of exact exchange (DD-r²SCAN), the middle-range hybrid HISS and plain r²SCAN. Each has its own band edges and its own curves, along the line between the two charges' minima. A small v is a vacancy. These missed their lab check: 20 in HSE06, mostly in GaN, were too large by 0.17 eV on average (53% of their mean), as an offset and not a factor, though changes within a host were good to 28%."], "members": [{"member": "Ge_Al", "note": "-2 is never the stable charge.", "HSE06": 1.64, "DD-r²SCAN": 1.78, "HISS": 1.81, "r²SCAN": 1.55}, {"member": "Ge_Al–v_O", "note": "Its own record has further notes.", "HSE06": 1.32, "r²SCAN": 1.28}, {"member": "C_Al–Ge_Al", "note": "Its own record has further notes."}, {"member": "Ge_Al–O_i", "note": "-2 is never the stable charge.", "HSE06": 1.61, "DD-r²SCAN": 1.78, "HISS": 1.79, "r²SCAN": 1.54}, {"member": "F_O–Ge_Al", "note": "-2 is never the stable charge. Its own record has further notes. In F_O–Ge_Al(-2), F has left its site. In F_O–Ge_Al(-3), F has left its site. In F_O–Ge_Al(-3), Ge has left its site. r²SCAN's rests on an extended curve.", "HSE06": 1.87, "DD-r²SCAN": 2.07, "HISS": 2.06, "r²SCAN": 1.87}, {"member": "Ge_Al–Mg_Al", "note": "Its own record has further notes. HSE06's, HISS's and r²SCAN's rest on an extended curve.", "HSE06": 1.8, "DD-r²SCAN": 1.98, "HISS": 1.96, "r²SCAN": 1.79}, {"member": "Ca_Al–Ge_Al", "note": "Its own record has further notes. HSE06's and r²SCAN's rest on an extended curve.", "HSE06": 1.79, "DD-r²SCAN": 1.97, "HISS": 1.93, "r²SCAN": 1.72}, {"member": "Ge_Al–Ge_Al", "note": "-3 is never the stable charge. Its own record has further notes. HSE06's and r²SCAN's rest on an extended curve.", "HSE06": 1.79, "DD-r²SCAN": 1.97, "HISS": 1.93, "r²SCAN": 1.71}, {"member": "Ge_Al–Y_Al", "note": "-2 is never the stable charge. Its own record has further notes.", "HSE06": 1.91, "DD-r²SCAN": 2.06, "HISS": 2.06, "r²SCAN": 1.85}, {"member": "Ge_Al–La_Al", "note": "-2 is never the stable charge.", "HSE06": 1.52, "DD-r²SCAN": 1.66, "HISS": 1.67, "r²SCAN": 1.48}]}, {"quantity": "the classical barrier to capturing an electron, in eV, where the level is in the gap and the curves give one under 2.5", "methods_and_checks": ["DFT, in supercells of 120 to 224 sites, with the screened hybrid HSE06, r²SCAN with 1/ε∞ of exact exchange (DD-r²SCAN), the middle-range hybrid HISS and plain r²SCAN. Each has its own band edges and its own curves, along the line between the two charges' minima. A small v is a vacancy. These missed their lab check: half of 16 in HSE06 were 0.12 to 2.3 eV where the measured activation energy is under 0.09, so a high one doesn't show that the real capture is slow."], "members": [{"member": "Ge_Al", "note": "-2 is never the stable charge.", "DD-r²SCAN": 0.07}, {"member": "Ge_Al–v_O", "note": "Its own record has further notes.", "HSE06": 0.01, "DD-r²SCAN": 0.04, "HISS": 0.01, "r²SCAN": 0.04}, {"member": "C_Al–Ge_Al", "note": "Its own record has further notes."}, {"member": "Ge_Al–O_i", "note": "-2 is never the stable charge.", "HSE06": 0.03, "r²SCAN": 0.01}, {"member": "F_O–Ge_Al", "note": "-2 is never the stable charge. Its own record has further notes. In F_O–Ge_Al(-2), F has left its site. In F_O–Ge_Al(-3), F has left its site. In F_O–Ge_Al(-3), Ge has left its site. r²SCAN's rests on an extended curve.", "DD-r²SCAN": 0.0, "HISS": 0.05}, {"member": "Ge_Al–Mg_Al", "note": "Its own record has further notes."}, {"member": "Ca_Al–Ge_Al", "note": "Its own record has further notes."}, {"member": "Ge_Al–Ge_Al", "note": "-3 is never the stable charge. Its own record has further notes."}, {"member": "Ge_Al–Y_Al", "note": "-2 is never the stable charge. Its own record has further notes.", "DD-r²SCAN": 0.01, "HISS": 0.06}, {"member": "Ge_Al–La_Al", "note": "-2 is never the stable charge.", "DD-r²SCAN": 0.0, "HISS": 0.01}]}]}